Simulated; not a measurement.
{"formula": "Tl4UO2(CO3)3", "space_group": "C2/c", "property": "effective masses", "method": {"name": "r²SCAN without spin–orbit coupling or phonons, as the bare bands' conductivity masses, averaged over each edge's carriers at 300 K", "program": "The DFT code and BoltzTraP2 26.3.1"}, "notes": ["A carrier's mass is the harmonic mean over directions.", "The distance to the next band is the least at one k-point, among the states within 0.1 eV of the edge.", "Values are capped at 50 mₑ. A heavier mass is only rough, and the interpolation's noise can make it far too light.", "In reality an actinide's 5f bands are much changed by spin–orbit coupling and by correlation, which are left out, so the figures for any edge that is made of them are only a rough guide.", "Coordinates of k are in the reciprocal axes of the conventional cell.", "The remaining notes are on the crystal's structure and ground state.", "Where empty 5f levels set the gap, that in r²SCAN can be far narrower than a hybrid functional's, and we haven't tested it against measurement.", "With spin–orbit coupling a gap in r²SCAN is usually too narrow, so it needn't be nearer the real one than the gap without."], "caution": "Some of these results are doubtful; see the notes after them.", "values": {"electron_mass_mₑ": "over 50", "electron_masses_by_direction_mₑ": {"at 4° from c": "over 50", "along b": "over 50", "at 4° from the normal to the bc plane": "over 50"}, "electron_density_of_states_mass_mₑ": "over 50", "conduction_bottom_at": "zone-boundary point k = (0.5, 0.5, 0)", "distance_to_the_next_conduction_band_eV": 0.0, "hole_mass_mₑ": 1.8, "hole_masses_by_direction_mₑ": {"along b": 1.2, "at 8° from [10−1]": 1.8, "at 18° from [101]": 3.5}, "hole_density_of_states_mass_mₑ": 1.8, "effective_density_of_valence_states_at_300_K_per_cm3": 6.2e+19, "valence_top_at": "Γ", "distance_to_the_next_valence_band_eV": 0.02}, "structure": {"cell": {"a": 10.664, "b": 9.326, "c": 12.815, "beta": 95.22}, "sites": [["Tl", "8f", 0.1058, 0.1833, 0.0497], ["Tl", "8f", 0.1834, 0.3482, 0.3518], ["U", "4e", 0, 0.6957, 0.25], ["C", "4e", 0, 0.0029, 0.25], ["C", "8f", 0.1123, 0.4619, 0.5881], ["O", "4e", 0, 0.1378, 0.25], ["O", "8f", 0.0448, 0.0729, 0.6764], ["O", "8f", 0.0618, 0.4749, 0.1648], ["O", "8f", 0.0964, 0.3232, 0.5847], ["O", "8f", 0.1564, 0.3048, 0.8193], ["O", "8f", 0.1713, 0.4711, 0.0234]], "relaxed_in": "r²SCAN", "starting_structure": "a calculated one from the Materials Project"}, "ground_state": {"method": "r²SCAN", "program": "dft", "energy_above_hull_meV_per_atom": 0, "magnetic_order": "none"}, "notes_on_the_results": {"notes": ["The conduction band comes within 0.02 eV of its bottom at Γ too.", "Electrons, whose edge lies at the zone-boundary point k = (0.5, 0.5, 0): 900 mₑ at 4° from c, 2300 along b and 6100 at 4° from the normal to the bc plane, with a harmonic mean of 1800. Their band comes within 0.02 eV of that edge at Γ, where the gap counts as direct. Their density-of-states mass, with all bands and valleys, is 52 mₑ. At the edge's own wavevector, the next band lies 0.01 eV higher. Among the states within 0.1 eV of the edge, that vertical distance falls to zero.", "The remaining notes are on the crystal's structure and ground state.", "The ground state's band edges weren't searched for again with spin–orbit coupling, so its gap with that may be too wide."], "on_the_method": {"known_error": "We have no test on bands as narrow as its electrons', whose masses depend strongly on the functional, and whose real carriers often hop as small polarons."}}, "run_times": {"this_property": ["r²SCAN single point with band energies, 6 runs (38 atoms, 16 k-points): from 12 s (bands at 30 k-points) to 2.5 min (bands at 320 k-points) on 16 vCPUs (AMD EPYC), summing to 7.0 min.", "r²SCAN single point with band energies (38 atoms, 16 k-points, bands at 1 k-point): 21 s on 4 vCPUs (AMD EPYC).", "BoltzTraP2, band interpolation and Boltzmann transport (38 atoms, 11 bands, 424 irreducible k-points): 14 s on 4 vCPUs (AMD EPYC).", "Together these used 1.9 vCPU-hours."]}}